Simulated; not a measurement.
{"formula": "K2HgSnPo4", "space_group": "I-42m", "property": "refractive index and optical absorption", "method": {"name": "r²SCAN+rVV10 by independent particles, moved to HSE06's gap, without excitons, local fields, phonons or spin–orbit coupling", "program": "dft", "known_error": "In our test on PbTe, whose gap spin–orbit coupling nearly closes, this method falsely made it a solar cell of 28% efficiency."}, "notes": ["If p, d or f levels of Hg and Po form a band edge, spin–orbit coupling mixes them, which can brighten a weak or forbidden transition, though not one that parity forbids, and can shrink the spread between polarisations.", "Coordinates of k are in the reciprocal axes of the conventional cell.", "The remaining notes are on the crystal's structure and ground state.", "Nearly all the compounds of Po from which the hull is built are copies of like elements' compounds, so a missing competing phase is likelier than usual.", "Without spin–orbit coupling, the gap in r²SCAN+rVV10 of a compound of Pb, Bi or Po can be far wider than the real one, as it is in PbTe and Bi₂Te₃.", "With spin–orbit coupling a gap in r²SCAN+rVV10 is usually too narrow, so it needn't be nearer the real one than the gap without."], "caution": "Some of these results are doubtful; see the notes after them.", "structure": {"cell": {"a": 8.771, "c": 7.45}, "sites": [["K", "4c", 0, 0.5, 0], ["Hg", "2a", 0, 0, 0], ["Sn", "2b", 0, 0, 0.5], ["Po", "8i", 0.1826, 0.1826, 0.2602]], "relaxed_in": "r²SCAN+rVV10", "starting_structure": "a guess, made by putting other elements into another crystal's structure, with its cell estimated from like compounds, by learned potentials and a fit to DFT's volumes"}, "values": {"refractive_index_at_long_wavelengths": 3.37, "electronic_permittivity": 11.4, "refractive_index_at_589_nm": 4.06, "refractive_index_at_589_nm_by_polarisation": {"across c": 3.4, "along c": 5.17}, "birefringence_at_long_wavelengths": 0.564, "birefringence_at_589_nm": 1.765, "abbe_number": null, "onset_of_direct_absorption_at_1_per_μm_eV": 0.99, "onset_above_band_gap_eV": 0.54, "onset_of_direct_absorption_at_10_per_μm_eV": 1.61, "direct_absorption_at_589_nm_per_μm": 43, "efficiency_of_an_ideal_solar_cell_0.5_μm_thick_by_direct_absorption_percent": 8.3}, "ground_state": {"method": "r²SCAN+rVV10", "program": "dft", "energy_above_hull_meV_per_atom": 0, "magnetic_order": "none"}, "notes_on_the_results": {"notes": ["Spin–orbit coupling takes much of HSE06's gap, so this spectrum, which lacks it, may be far from the real one.", "Every transition is moved up by 0.32 eV, which makes the least direct gap 0.79 eV, as in HSE06. The band gap in HSE06 is 0.45 eV, and without phonons nothing is absorbed between the two.", "The transition across r²SCAN+rVV10's least direct gap, at the zone-boundary point k = (1, 0, 0), is weak: its Kane energy 2|p|²/m is 0.82 eV, as a mean over polarisations (1.2 across c and 0.00 along c). That is summed over the 2 transitions within about 0.03 eV of the lowest. The first transition at that point whose mean Kane energy is 1 eV or more lies 1.57 eV higher.", "Some polarisation reaches 1 per μm at 0.84 eV, and at 1.40 eV all of them do, a spread of 0.56 eV. By axis, it is first reached at 0.84 eV across c and 1.40 eV along c.", "Up to 8 eV, the mean ε₂, smoothed by 0.1 eV, has peaks of 16 at 2.2 eV, 9.4 at 3.6 eV, 9.2 at 4.6 eV and 8.5 at 5.6 eV.", "Light of 589 nm lies above the direct gap, so the index there is the real part of a complex one, which we haven't tested and which can change fast with the wavelength. The mean index doesn't rise from 656 nm to 486, where it is 4.28 and 3.00, so it has no Abbe number.", "Sunlight (AM1.5G) offers 66.8 mA/cm² above the band gap of 0.45 eV, of which a film 500 nm thick on a mirror, with no reflection at its front, absorbs 47.7 by direct transitions. With only the radiative loss of a perfect absorber with that gap, a film's efficiency would be 8.3%. With so indirect a gap a real film also absorbs with a phonon's help, as silicon does, and could be far more efficient.", "Spin–orbit coupling, which is left out, leaves little or no band gap, and may move the onsets too. A solar cell's efficiency could be far from this one.", "The onsets share the error of HSE06's gap. In our tests on 27 semiconductors to which it gave under 1 eV, HSE06 missed the measured gap by 0.2 eV on average.", "The remaining notes are on the crystal's structure and ground state.", "Spin–orbit coupling takes the ground state's density of states at the Fermi level from 0.00 to 0.03 per eV per atom."]}, "run_times": {"this_property": ["HSE06 single point with band energies, 2 runs (8 atoms, 45 k-points): 46 s (bands at 5 k-points) and 82 s (bands at 3 k-points) on 16 vCPUs (Intel Xeon).", "r²SCAN+rVV10 single point with independent-particle optics, 2 runs (8 atoms, 5×5×5 k-mesh): 49 s (1 k-point for the optics, 12 empty bands) and 8.4 min (50 empty bands, k·p interpolation between the k-points) on 4 vCPUs (Intel Xeon).", "Together these used 71 vCPU-minutes."]}}